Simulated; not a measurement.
{"property": "core-level binding energies and their shifts (XPS)", "surface": "bare Ru(0001)", "species": "pyridine (pyridine), adsorbed whole. Its N is bonded to 1 Ru of the surface; 4 of its C are each bonded to 1 Ru of the surface.", "structure_from": "r²SCAN+rVV10 in our DFT code relaxed it, after a search with a learned potential. It's the lowest structure found in which the adsorbate stays whole, and its reactions, which may lead lower, weren't searched for. In that functional it lies at -2.79 eV from the clean slab and the free adsorbate.", "series": ["Core levels after adsorption of aromatic rings on bare Ru(0001), changing the ring", "Core levels after adsorption of pyridine on the close-packed faces of bare metals, changing the metal", "Core levels after adsorption of pyridine on the metals, nitrides and oxides that meet in selective deposition, changing the surface", "Core levels after adsorption of pyridine on Ru(0001), changing how the surface is ended"], "slab": "The slab was cut from the bulk crystal, with 4 atomic layers. The lowest 2 are held at the bulk's places. Here its cell has 64 Ru, 5 C, N and 5 H in all, on 1.01 nm², which makes 0.99 of the added species per nm².", "definition": "A binding energy is the energy that takes one electron out of that atom's core shell, with the other electrons relaxed and the nuclei held, as in the main line of an X-ray photoelectron spectrum (XPS). It counts from the Fermi level. For a shift from a gas, the clean face's work function is added. A shift is this line less the other, so that a positive one is a higher binding energy. Its initial-state part is the change in the depth of the shell's Kohn–Sham level without a hole, and its final-state part is the rest, which is negative where the hole is better screened. Satellites, multiplets and vibrations are left out.", "method": "Plane-wave PAW DFT in VASP 6.6.1, in r²SCAN, RPBE and PBEsol, all on that one structure, with a cutoff of 450 eV, real-space projectors, Gaussian smearing of 0.15 eV, a shifted 3×3 mesh, and the Coulomb kernel cut off across the vacuum. The PAW files are Ru, C, N_GW and H. Each energy is the difference of two self-consistent total energies, with and without the hole (ΔSCF). The hole is spherical and has no spin, and the rest of the core is frozen. The runs have no spin. The electron goes to the Fermi level. Our own classical correction, for a charge and its mirror image with the calculated dipole, takes out the repulsion of the hole's periodic images. Charges are Bader's, from critic2, and count the hole's own. They're only a rough guide to a shift, since a hole makes its atom's basin swell, and the border between two atoms of one element moves easily. So a species' gain of Bader electrons overstates what the hole draws from the slab, most of all where its atom is bonded to the surface. A bond here is a distance within about 0.4 Å of the sum of two covalent radii.", "scale": "The calculation gives only differences, so each functional is made to match one measured line of each element, which no shift depends on: N 1s at 405.52 eV in NH3 gas (as given by Jana and Herbert, 2023); C 1s at 290.84 eV in CH4 gas (as given by Wang and Chong, 2025); Ru 3d5/2 at 280 eV from the Fermi level in ruthenium (as given by the X-Ray Data Booklet).", "known_errors": "Our lab check was on faces of metals, clean and with atoms or small molecules. r²SCAN missed 19 measured shifts of the substrate's own top atoms by 0.07 eV on average, or 20% of their mean size (RPBE by 0.06 eV and PBEsol by 0.06 eV), and by 0.1 at most, and had the right sign in 15 of the 15 of 0.2 eV or more. It missed 34 binding energies by 0.20 eV on average, or 0.05% (RPBE by 0.26 eV and PBEsol by 0.27 eV), and by 0.7 at most. In a change of those from one species or surface to another it missed by 0.29 eV, or 23% of the changes' mean size. That met our own marks. It had no case like this one, with such a species on this sort of substrate, so these values' errors may be larger. On the molecules by which we chose the PAW files, r²SCAN's shifts differed on average from those of all-electron PySCF, whose whole core relaxes, by 0.04 eV for N (1%; 8 molecules; 0.02 eV in the final-state part alone), 0.05 eV for C (1%; 10 molecules; 0.03 eV in the final-state part alone) and 0.34 eV for Ru (5%; 3 molecules; 0.07 eV in the final-state part alone). In tests on Al, Cu or Ru, a line moved by 0.02 eV on average and 0.07 at most with the holes twice as far apart, at the same coverage (6 holes, in PBEsol); by 0.01 eV on average and 0.02 at most with a finer k-mesh (6 holes, in PBEsol); by 0.04 eV on average and 0.14 at most with a cutoff of 600 eV and exact projectors (6 holes, in r²SCAN). At the top of a tall species the holes' distance moved one by 0.11 eV. No thicker slab of a metal was tested. No shift of a surface species from a free molecule was checked against measurements, and such a one also has the error of the face's vacuum level. The lines are for this coverage, and include the field of the species in the other cells. In three PBEsol tests outside metals, a quarter of the coverage moved a line by 0.14 to 0.37 eV, or 14 to 27% of the species' change to the vacuum level. A line also depends on its structure: bonds 0.02 Å shorter moved one molecule's Hf 4f by 0.22 eV.", "substrate": {"about": "Its own lines are of a hole in a supercell of 96 atoms of the bulk crystal, at the slab's calculated lattice. The scales' crystals have lattices of their own, so even a pure metal's line can differ a little from the one that sets its scale.", "binding_energy_eV": {"Ru 3d5/2": {"r²SCAN": 279.99, "RPBE": 280.0, "PBEsol": 279.99}}, "clean_face's_work_function_eV": {"r²SCAN": 5.05, "RPBE": 4.87, "PBEsol": 5.17}, "work_function_with_the_species_in_r²SCAN_eV": 4.22}, "lines": [{"line": "N 1s", "atom": "N1", "which_is": "N in pyridine, bonded to 2 C, and to Ru of the surface", "atoms_like_it_with_itself": 1, "bond_lengths_ang": {"C": [1.38, 1.38], "surface Ru": [2.08]}, "height_over_the_clean_face's_outermost_heavy_atom_ang": 2.1, "binding_energy_eV": {"r²SCAN": 398.11, "RPBE": 398.11, "PBEsol": 398.25}, "shifts": [{"from": "free pyridine's N bonded to 2 C", "eV": {"r²SCAN": -1.42, "RPBE": -1.5, "PBEsol": -1.26}, "initial-state_part_in_r²SCAN_eV": 1.78, "final-state_part_in_r²SCAN_eV": -3.2}], "in_r²SCAN": {"bader_charge_without_and_with_the_hole_e": [-1.2, -1.19], "species'_gain_of_bader_electrons_with_the_hole": 0.85, "correction_for_the_hole's_images_already_included_eV": 0.0}}, {"line": "C 1s", "atom": "C2", "which_is": "C in pyridine, bonded to H, N and C, and to Ru of the surface", "atoms_like_it_with_itself": 2, "bond_lengths_ang": {"H": [1.09], "N": [1.38], "C": [1.43], "surface Ru": [2.48]}, "height_over_the_clean_face's_outermost_heavy_atom_ang": 2.1, "binding_energy_eV": {"r²SCAN": 285.1, "RPBE": 285.06, "PBEsol": 285.16}, "shifts": [{"from": "free pyridine's C bonded to H, N and C", "eV": {"r²SCAN": -1.19, "RPBE": -1.29, "PBEsol": -1.06}, "initial-state_part_in_r²SCAN_eV": 2.01, "final-state_part_in_r²SCAN_eV": -3.2}], "in_r²SCAN": {"bader_charge_without_and_with_the_hole_e": [0.33, -0.8], "species'_gain_of_bader_electrons_with_the_hole": 0.86, "correction_for_the_hole's_images_already_included_eV": 0.0}}, {"line": "C 1s", "atom": "C3", "which_is": "C in pyridine, bonded to H and 2 C, and to Ru of the surface", "atoms_like_it_with_itself": 2, "bond_lengths_ang": {"H": [1.08], "C": [1.43, 1.44], "surface Ru": [2.15]}, "height_over_the_clean_face's_outermost_heavy_atom_ang": 2.2, "binding_energy_eV": {"r²SCAN": 284.24, "RPBE": 284.24, "PBEsol": 284.32}, "shifts": [{"from": "free pyridine's C bonded to H and 2 C (the mean of 2 such atoms, at 290.70 eV in r²SCAN)", "eV": {"r²SCAN": -1.41, "RPBE": -1.51, "PBEsol": -1.31}, "initial-state_part_in_r²SCAN_eV": 1.48, "final-state_part_in_r²SCAN_eV": -2.89}], "in_r²SCAN": {"bader_charge_without_and_with_the_hole_e": [-0.12, -1.23], "species'_gain_of_bader_electrons_with_the_hole": 0.85, "correction_for_the_hole's_images_already_included_eV": -0.01}}, {"line": "C 1s", "atom": "C4", "which_is": "C in pyridine, bonded to H and 2 C", "atoms_like_it_with_itself": 1, "bond_lengths_ang": {"H": [1.09], "C": [1.43, 1.44]}, "height_over_the_clean_face's_outermost_heavy_atom_ang": 2.1, "binding_energy_eV": {"r²SCAN": 284.54, "RPBE": 284.53, "PBEsol": 284.64}, "shifts": [{"from": "free pyridine's C bonded to H and 2 C (the one at 291.01 eV in r²SCAN, 1.39 and 1.39 Å from its heavy neighbours)", "eV": {"r²SCAN": -1.43, "RPBE": -1.51, "PBEsol": -1.28}, "initial-state_part_in_r²SCAN_eV": 1.88, "final-state_part_in_r²SCAN_eV": -3.31}], "in_r²SCAN": {"bader_charge_without_and_with_the_hole_e": [-0.16, -1.21], "species'_gain_of_bader_electrons_with_the_hole": 0.87, "correction_for_the_hole's_images_already_included_eV": 0.0}}, {"line": "Ru 3d5/2", "atom": "Ru5", "which_is": "surface Ru bonded to 9 Ru, and to 2 C of the species", "atoms_like_it_with_itself": 2, "bond_lengths_ang": {"Ru": "2.60 to 2.77", "species C": [2.15, 2.48]}, "height_over_the_clean_face's_outermost_heavy_atom_ang": 0.0, "binding_energy_eV": {"r²SCAN": 279.73, "RPBE": 279.75, "PBEsol": 279.77}, "shifts": [{"from": "the substrate's own line", "eV": {"r²SCAN": -0.27, "RPBE": -0.24, "PBEsol": -0.23}, "initial-state_part_in_r²SCAN_eV": -0.26, "final-state_part_in_r²SCAN_eV": -0.01}], "in_r²SCAN": {"bader_charge_without_and_with_the_hole_e": [0.09, -0.2], "correction_for_the_hole's_images_already_included_eV": 0.0}}, {"line": "Ru 3d5/2", "atom": "Ru6", "which_is": "surface Ru bonded to 9 Ru, and to N of the species", "atoms_like_it_with_itself": 1, "bond_lengths_ang": {"Ru": "2.58 to 2.78", "species N": [2.08]}, "height_over_the_clean_face's_outermost_heavy_atom_ang": 0.0, "binding_energy_eV": {"r²SCAN": 279.84, "RPBE": 279.87, "PBEsol": 279.89}, "shifts": [{"from": "the substrate's own line", "eV": {"r²SCAN": -0.15, "RPBE": -0.13, "PBEsol": -0.11}, "initial-state_part_in_r²SCAN_eV": -0.1, "final-state_part_in_r²SCAN_eV": -0.05}], "in_r²SCAN": {"bader_charge_without_and_with_the_hole_e": [0.18, -0.12], "correction_for_the_hole's_images_already_included_eV": 0.0}}], "agreement_of_the_functionals": {"shifts_whose_sign_they_agree_on": 6, "shifts_whose_sign_they_disagree_on": 0, "their_mean_span": "0.17 eV, or 17% of the shifts' mean size"}, "clean_face's_top_atoms'_binding_energies_in_r²SCAN_eV": ["Ru bonded to 9 Ru, 0.0 Å deep: 279.65", "Ru bonded to 12 Ru, 2.0 Å deep: 280.16"], "structure": {"about": "In Å, with z along the outward normal. The atoms with lines are numbered, and the rest of the species and the slab's nearest atoms follow.", "cell_ang": [[10.788, 0.0, 0.0], [-5.394, 9.343, 0.0], [0.0, 0.0, 19.0]], "atoms": ["N1 0.00 0.00 0.00", "C2 1.22 -0.65 0.00", "C3 2.48 0.03 0.11", "C4 2.46 1.47 0.04", "Ru5 2.56 -0.14 -2.03", "Ru6 -0.21 -0.14 -2.07", "C 1.20 2.16 0.13", "C 0.01 1.38 -0.01", "H 3.37 2.01 0.31", "H 1.15 3.16 0.55", "H -0.95 1.84 0.23", "H 1.17 -1.71 0.25", "H 3.33 -0.48 0.55", "Ru 1.18 2.26 -2.02", "Ru -1.55 2.24 -2.07", "Ru 3.91 2.24 -2.07", "Ru 1.18 -2.50 -2.08", "Ru -1.52 0.66 -4.14", "Ru -0.17 -1.69 -4.14", "Ru 2.52 -1.68 -4.13", "Ru 3.87 0.66 -4.14", "Ru 1.17 0.66 -4.15", "Ru -1.55 -2.48 -2.09", "Ru 5.25 -0.13 -2.10", "Ru -2.90 -0.13 -2.09", "Ru 3.90 -2.48 -2.09", "Ru 5.21 -4.75 -2.09", "Ru -2.86 -4.76 -2.09"]}, "run_times": ["the ground state of a slab in VASP, in PBEsol and then RPBE and then r²SCAN (75 atoms): 1,880 s on 16 vCPUs (Intel Xeon).", "a core hole of a slab in VASP, in PBEsol and then RPBE and then r²SCAN, 6 runs (75 atoms): 953 to 3,478 s each on 16 vCPUs (AMD EPYC, Intel Xeon)."]}